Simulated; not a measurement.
{"formula": "LaTiSe3", "space_group": "Pnma", "property": "altermagnetism and spin splitting", "method": {"name": "r²SCAN", "program": "dft", "known_error": "Its classing of a given order agreed with a second analysis for all 137 antiferromagnets in our tests, so it is as sure as the calculated order and structure."}, "notes": ["In the calculated order, spins are opposed in all of the Ti–Ti pairs at 3.64 Å and in none at 4.11 Å. The real crystal's pattern can be another.", "The remaining notes are on the crystal's structure and ground state.", "r²SCAN can choose the wrong magnetic order, or give one to a crystal that really has none."], "caution": "The crystal's structure or ground state is in some doubt; see the notes after the results.", "values": {"is_altermagnet": false, "largest_spin_moment_within_a_sphere_μB": 0.78, "best_other_order_less_best_altermagnet_meV_per_magnetic_atom": -19}, "structure": {"cell": {"a": 8.338, "b": 4.108, "c": 13.762}, "sites": [["La", "4c", 0.0841, 0.25, 0.1687], ["Ti", "4c", 0.3406, 0.25, 0.9495], ["Se", "4c", 0.1959, 0.25, 0.7858], ["Se", "4c", 0.3374, 0.25, 0.5097], ["Se", "4c", 0.4812, 0.25, 0.1116]], "relaxed_in": "r²SCAN", "starting_structure": "a calculated one from the Alexandria database"}, "ground_state": {"method": "r²SCAN", "program": "dft", "energy_above_hull_meV_per_atom": 16, "magnetic_order": "antiferromagnetic"}, "notes_on_the_results": {"notes": ["It isn't an altermagnet, since an inversion takes one spin's atoms to the other's, which makes the two spins' bands the same at every k-point. Of the orders that were searched, the best altermagnet lies 19 meV per Ti higher. That compares the best order of each sort on the structure and k-points of the search's rougher runs, and so leaves out what each gains by relaxing.", "The remaining notes are on the crystal's structure and ground state.", "Without a U, the gap in r²SCAN of a compound with moments on an open d shell can be several times too narrow."]}}